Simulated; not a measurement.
{"material": "amorphous C₅₈Si₃₂B₁₀ at 2.629 g/cm³", "nominal_atomic_percent": {"B": 10.0, "C": 58.0, "Si": 32.0}, "how_its_cells_were_made": "Learned potentials (NEPs) cooled 6 melts of about 100 atoms (starting temperature 3800 to 4200 K) at 8.4 to 140 K/ps, at the stated density. Of several coolings of each, the amorphous one of lowest energy was annealed by the learned potential PET-MAD. The amorphous ones were 3 from NEP89 and 2 from the NEP fitted to PBEsol. VASP, in r²SCAN+rVV10 without spin, then relaxed each glass's atoms at 0 K. Springs hindered gas molecules from forming while it was hot. The density is an input. So fast a quench leaves far more dangling bonds than a real film has, and the composition may really crystallise or unmix.", "remarks": ["Some of these results are doubtful; see the notes after them."], "cell": "Number 2 of 5. One cell's values scatter about the glass's.", "atoms_in_the_cell": {"B": 10, "C": 58, "Si": 32}, "structure": {"method": "A learned potential's quench, last relaxed in r²SCAN+rVV10 by our DFT code.", "cubic_cell_side_angstrom": 10.247, "positions_angstrom": {"B": [[7.68, 8.7, 10.2], [2.67, 8.74, 8.83], [9.38, 2.97, 2.5], [2.88, 1.1, 4.76], [6.21, 8.22, 3.97], [6.47, 0.17, 2.2], [3.73, 3.01, 10.01], [2.8, 6.35, 7.36], [0.75, 5.86, 2.65], [5.86, 5.03, 0.16]], "C": [[10.02, 6.96, 9.29], [7.6, 1.64, 9.47], [0.22, 3.49, 5.13], [3.66, 8.62, 9.96], [4.18, 9.47, 0.77], [0.13, 1.82, 7.66], [7.69, 7.96, 4.62], [2.55, 5.34, 6.1], [5.2, 6.14, 0.98], [3.57, 1.43, 10.04], [8.07, 0.53, 2.19], [3.51, 7.92, 2.68], [1.08, 1.98, 1.15], [3.11, 5.44, 2.13], [4.52, 9.85, 7.15], [5.19, 3.71, 9.88], [4.42, 0.64, 0.66], [3.2, 2.49, 4.34], [6.3, 2.07, 4.39], [1.25, 6.88, 1.56], [4.0, 7.06, 3.83], [9.67, 6.0, 3.4], [9.94, 6.34, 6.26], [9.1, 3.7, 1.23], [9.23, 0.62, 4.69], [2.25, 0.79, 9.62], [1.13, 0.87, 0.2], [1.26, 2.73, 7.78], [9.75, 4.15, 8.96], [0.5, 8.16, 1.61], [3.3, 5.69, 8.7], [2.03, 4.86, 9.19], [5.32, 6.97, 4.2], [2.36, 3.72, 10.06], [5.06, 3.55, 6.81], [5.5, 1.32, 1.52], [5.71, 9.2, 2.81], [7.43, 5.22, 0.18], [0.86, 4.15, 8.18], [10.21, 4.09, 0.32], [5.27, 4.31, 2.78], [2.55, 2.56, 7.27], [4.52, 8.87, 2.1], [9.44, 9.02, 7.25], [7.53, 4.67, 5.04], [7.77, 4.01, 0.85], [2.06, 10.1, 8.48], [4.46, 5.22, 2.01], [2.48, 10.0, 5.03], [0.69, 9.1, 2.59], [5.22, 0.6, 7.55], [0.47, 2.0, 2.46], [2.23, 7.8, 7.5], [1.26, 3.26, 0.49], [7.9, 2.26, 6.82], [1.98, 4.92, 3.02], [2.77, 6.83, 1.64], [10.13, 0.06, 10.06]], "Si": [[1.52, 3.17, 3.7], [2.54, 6.09, 4.45], [7.69, 8.81, 8.19], [6.79, 6.57, 7.74], [0.81, 5.84, 0.03], [8.6, 5.72, 9.02], [9.06, 9.11, 5.33], [7.05, 0.83, 7.84], [4.97, 4.79, 8.24], [9.1, 4.29, 4.08], [5.02, 2.55, 3.19], [7.98, 6.33, 5.83], [6.49, 2.6, 0.38], [8.82, 2.61, 8.41], [0.74, 4.81, 6.37], [8.04, 6.88, 3.02], [3.78, 6.86, 0.02], [7.84, 1.55, 3.72], [3.39, 3.61, 5.99], [9.64, 8.44, 0.14], [0.21, 0.06, 8.2], [6.93, 7.11, 1.0], [0.28, 7.52, 7.59], [9.58, 1.97, 5.93], [9.87, 0.36, 2.94], [8.3, 0.33, 0.35], [2.78, 9.44, 6.77], [0.22, 7.24, 4.68], [4.18, 2.15, 7.87], [6.33, 5.39, 3.8], [2.12, 8.81, 3.71], [6.64, 3.17, 5.83]]}}, "density": {"method": "It's an input.", "g_per_cm3": 2.63}, "pressure": {"method": "The static pressure at that density, in r²SCAN+rVV10 by our DFT code.", "known_error": "It was within 1.5 GPa of VASP's in 19 films. It depends on the quench, and isn't a prediction of a deposited film's stress.", "gpa": -3.4}, "thermal_conductivity": {"method": "Calculated by the harmonic theory of Allen and Feldman, in r²SCAN+rVV10 without spin, by our plane-wave PAW DFT code. That relaxed the cell's atoms again at its volume, to 0.003 eV/Å, and found its force constants by perturbation theory, at 500 eV and the k-point (¼, ¼, ¼). They were interpolated to 4×4×4 wavevectors. The long-ranged forces of the Born charges are left out in this cell, where the filled and empty levels at that k-point, which may be a defect's, lie within 0.5 eV, and the levels there are smeared by 0.05 eV. A mode's diffusivity sums its couplings to the others by the heat flux, and we gave that sum's delta function a Gaussian's standard deviation of 2 meV, which is four spacings of the lower half of the modes. The modes have Bose–Einstein statistics, and the structure is frozen at every temperature. Anharmonicity, the long free paths of sound waves, any electrons' heat and a film's interfaces are left out.", "known_error": "It failed its check, and can read far too low. For 17 films of silicon nitride, silicon and carbon at room temperature, it gave a median 0.7 of the measured value, and 0.4 to 1.0 for eight in ten. It told them apart no better than one constant does. Hydrogenated silicon came out at a third of the measured value, and a bulk diamond-like carbon at under a tenth. Three carbon films read 0.8 to 1.5 at room temperature, and 0.4 to 0.9 at 100 K.", "cautions": ["Some of these results are doubtful; see the notes after them."], "at_300_k_w_per_m_k": 1.19, "along_x_y_and_z_at_300_k_w_per_m_k": [1.24, 1.29, 1.04], "by_temperature_w_per_m_k": {"100 K": 0.454, "150 K": 0.732, "200 K": 0.939, "250 K": 1.09, "300 K": 1.19, "400 K": 1.32, "500 K": 1.4, "600 K": 1.44}, "notes_on_the_results": {"cautions": ["In this cell, halving or doubling the Gaussian changes the value at 100 K by 22%."]}}, "notes_on_the_results": {"remarks": ["1 of the 6 melts ended with crystallites or stacked layers, and is left out."]}, "run_times": ["r²SCAN+rVV10 relaxation, perturbation theory and Allen–Feldman sums in our DFT code (100 atoms): 396 s on 16 vCPUs (AMD EPYC)."]}